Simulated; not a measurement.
{"formula": "Ca5Au3", "space_group": "P6_3/mcm", "property": "electric field gradients and quadrupole couplings", "method": {"name": "r²SCAN", "program": "dft", "known_error": "These runs use's own PAW data, which differ from the ground state's."}, "notes": ["The gradients are for atoms at rest. Vzz is the tensor's principal value of largest size. A coupling is the size of eQVzz/h, for the isotope's tabulated quadrupole moment Q (Stone, IAEA, INDC(NDS)-0833, 2021). A site's number counts its element's sites in the structure's order.", "Spin–orbit coupling is left out, which can move the gradients at and beside Au. In our tests it moved some heavy elements' by next to nothing, and Bi's in Bi₂Se₃ by over half."], "caution": "Some of these results are doubtful; see the notes after them.", "values": {"sites": {"Ca1": {"Vzz_1e21_V_per_m2": 1.11, "asymmetry": 0.0, "isotope": "43Ca", "quadrupole_coupling_size_MHz": 1.09, "highest_NQR_line_MHz": 0.234}, "Ca2": {"Vzz_1e21_V_per_m2": -1.52, "asymmetry": 0.23, "isotope": "43Ca", "quadrupole_coupling_size_MHz": 1.5, "highest_NQR_line_MHz": 0.319}, "Au": {"Vzz_1e21_V_per_m2": 7.71, "asymmetry": 0.19, "Vzz_axis": "at right angles to c (towards a neighbouring Ca)", "isotope": "197Au", "quadrupole_coupling_size_MHz": 102, "highest_NQR_line_MHz": 51.3}}}, "structure": {"cell": {"a": 8.817, "c": 6.622}, "sites": [["Ca", "4d", "1/3", "2/3", 0], ["Ca", "6g", 0.2593, 0, 0.25], ["Au", "6g", 0.6098, 0, 0.25]], "relaxed_in": "r²SCAN", "starting_structure": "a calculated one from the Alexandria database"}, "ground_state": {"method": "r²SCAN", "program": "dft", "energy_above_hull_meV_per_atom": 28, "magnetic_order": "none"}, "notes_on_the_results": {"notes": ["By Löwdin's projections in the DFT code, Au's d orbitals hold 9.70 electrons, and dxy + dx²−y² − (dxz + dyz)/2 − dz² is +0.01, with z along the axis of Vzz. These counts move charge from anions to cations, so they compare only between sites with like neighbours, and to about 0.03 electron. A positive imbalance makes Vzz more positive, but uneven p orbitals, which aren't counted, often outweigh it.", "The gradient at Au is less sure than the known error says. Those of linear gold(I) were 11 to 38% too small, and those of square-planar gold(III) up to 1.9 mm/s off, most of all where the measured one is near zero.", "At Ca1 and Ca2, a coarser mesh of k-points may change the gradient by up to a quarter, or by 0.04 × 10²¹ V/m² where it is small.", "The remaining notes are on the crystal's structure and ground state.", "The crystal lies 28 meV per atom above another structure of this formula, a measured one (COD 1510483) in space group I4/mcm."]}, "run_times": {"this_property": ["r²SCAN single point with electric field gradients (16 atoms, 640 k-points): 75 s on 4 vCPUs (Intel Xeon).", "r²SCAN single point with electric field gradients on a coarser k-mesh as a check (16 atoms, 288 k-points): 57 s on 4 vCPUs (Intel Xeon).", "r²SCAN single point (16 atoms, 288 k-points): 27 s on 16 vCPUs (Intel Xeon).", "Together these used 16 vCPU-minutes."]}}